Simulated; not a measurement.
{"material": "Hf₂Ga₃ on SiGe(110)", "family": "metallic compounds on silicon and germanium", "design": {"semiconductor": "SiGe", "face": "(110)", "contact": "Hf2Ga3"}, "name": "Hf₂Ga₃ on SiGe(110)", "semiconductor": "SiGe", "semiconductor_face": "(110)", "contact": "Hf2Ga3", "contact_structure": "relaxed from COD 1522706", "contact_space_group": "Fdd2", "spin": "none, so any magnetic order is left out", "terminating_element": null, "segregated_element": null, "method": "Periodic cells of alternating semiconductor and contact, each with two interfaces and its own orientation of the contact, which takes the strain. The learned potential PET-MAD chose each cell's endings and arrangement. Our DFT code then relaxed all but the semiconductor's middle in r²SCAN (PAW, 480 eV). A barrier joins r²SCAN's Fermi level to the bulk's HSE06 band edges through the electrostatic potential in that middle, with spin–orbit coupling in the valence edge. It and the interface energy are means of the cell's two interfaces. The interface energy is against the bulk semiconductor and the strained contact, whose strain energy is the learned potential's, at the chemical potentials given, which are in the middle of any range that is left free, and against the pure element for any added atoms. That with no reservoir has each cell at the potentials that favour it least, of those that the two crystals allow. A relaxation has settled once its forces are under 0.12 eV/Å and the next step promises under 0.03 eV, or once they are under 0.35 eV/Å and two steps have gained under 0.03 eV.", "check_against_measurements": {"summary": "This method failed its comparison with measurements on such contacts. Against published barriers of 12 compound contacts on Si and Ge, half of them sputtered nitrides and most with one reading, it was 0.30 eV off (root mean square). The difference between two contacts was 0.36 eV off, which is worse than the 0.26 eV of predicting none, and had the right sign in only 7 of 18 pairs that differ by 0.2 eV or more. Three of the nitrides, including the worst miss, had an amorphous layer at the interface, which the calculation lacks, but it fails without them too. SiGe and interface energies are unchecked. So these values are this method's, and aren't known to be a real contact's.", "properties": {}}, "notes": ["every interface is clean and at 0 K; the search lets the outer 3 to 4 Å of each crystal mix, which for a reactive metal can take up most or all of the contact, as that may be only 11 Å thick", "the search is short and can miss the lowest arrangement, and the barriers have no image lowering or band bending", "the k-mesh is shifted to leave out the zone's centre, so states at a band's very edge aren't sampled; a negative barrier means that the Fermi level lies in the band, and its size is rough", "VASP supplied the band edges' small steps from the k-mesh to the true extrema, and the spin–orbit shift", "SiGe is an ordered crystal, which stands for the alloy with equal parts"], "caution": "Some of these results are doubtful; see the notes after them.", "electron_barrier_eV": 0.59, "hole_barrier_eV": 0.45, "hse06_band_gap_eV": 1.03, "interface_energy_J_per_m2": 0.82, "interface_energy_with_no_reservoir_J_per_m2": 1.28, "values_are": "means over the cells", "cells_without_a_result": 0, "barrier_standard_error_eV": 0.07, "barrier_standard_error_is": "from these cells' scatter", "chemical_potentials_against_the_elements_eV": {"Si": 0.01, "Ge": 0.01, "Hf": -0.7, "Ga": -0.46}, "cells": [{"contact_face": "(110)", "contact_strains_percent": [1.8, -5.1], "area_angstrom2": 43.5, "formula": "Ga20Ge26Hf17Si26", "electron_barrier_eV": 0.69, "hole_barrier_eV": 0.34, "interface_energy_J_per_m2": 0.76, "rough_electron_barriers_at_the_semiconductors_upper_and_lower_faces_from_the_field_in_its_middle_eV": [0.49, 0.89], "k_mesh": [6, 4, 1], "largest_force_eV_per_angstrom": 0.033, "relaxation_settled": true, "thickest_mixed_layer_angstrom": 1.1, "contact_atoms": 37, "contact_atoms_over_3.6_angstrom_from_the_semiconductors": 24, "structure_from_the_learned_potential": {"lattice_angstrom": [[0.0, 5.545, 0.0], [-7.841, 0.0, 0.0], [1.536, -0.332, 39.549]], "species": ["Ga", "Ga", "Ga", "Ga", "Hf", "Ga", "Hf", "Hf", "Ga", "Hf", "Si", "Ge", "Ge", "Si", "Si", "Ge", "Ge", "Si", "Ge", "Si", "Si", "Ge", "Si", "Si", "Ge", "Ge", "Si", "Si", "Ge", "Ge", "Si", "Si", "Ge", "Ge", "Si", "Si", "Ge", "Ge", "Si", "Si", "Ge", "Ge", "Si", "Si", "Ge", "Ge", "Si", "Si", "Ge", "Ge", "Ge", "Si", "Si", "Ge", "Si", "Ge", "Ge", "Si", "Hf", "Ge", "Si", "Si", "Ge", "Hf", "Ga", "Hf", "Hf", "Ga", "Hf", "Ga", "Ga", "Ga", "Ga", "Hf", "Ga", "Hf", "Hf", "Ga", "Hf", "Ga", "Ga", "Ga", "Ga", "Hf", "Ga", "Hf", "Hf", "Ga", "Hf"], "cartesian_positions_angstrom": [[-0.784, 5.106, -16.066], [-6.235, 0.3, -15.827], [-2.335, 1.741, -15.692], [-3.874, 5.12, -15.381], [-4.826, 2.345, -14.579], [-7.096, 3.769, -14.303], [-2.008, 3.808, -13.839], [-0.024, 1.011, -13.752], [-2.745, 0.923, -13.184], [-5.135, 5.128, -12.712], [-6.242, 2.457, -11.993], [-3.746, 2.992, -11.846], [0.041, 4.616, -11.756], [-1.041, 2.44, -11.735], [-3.938, 5.534, -10.096], [-5.894, 1.382, -9.785], [-1.939, 1.374, -9.738], [-7.842, 5.557, -9.581], [-3.918, 4.236, -7.976], [-5.826, 2.792, -7.853], [-2.003, 2.796, -7.825], [-7.828, 4.088, -7.754], [-3.922, -0.023, -5.923], [0.003, 0.017, -5.865], [-5.854, 1.391, -5.894], [-1.982, 1.385, -5.881], [-1.96, 2.772, -3.921], [-5.881, 2.772, -3.921], [-3.921, 4.158, -3.921], [0.0, 4.158, -3.921], [0.0, 0.0, -1.96], [-3.921, 0.0, -1.96], [-1.96, 1.386, -1.96], [-5.881, 1.386, -1.96], [-5.881, 2.772, 0.0], [-1.96, 2.772, 0.0], [0.0, 4.158, 0.0], [-3.921, 4.158, 0.0], [-3.921, 0.0, 1.96], [0.0, 0.0, 1.96], [-5.881, 1.386, 1.96], [-1.96, 1.386, 1.96], [-1.96, 2.772, 3.921], [-5.881, 2.772, 3.921], [-3.921, 4.158, 3.921], [0.0, 4.158, 3.921], [-0.004, 0.028, 5.843], [-3.926, -0.024, 5.916], [-1.986, 1.389, 5.894], [-5.861, 1.385, 5.895], [-0.017, 4.114, 7.728], [-1.996, 2.786, 7.859], [-5.862, 2.788, 7.867], [-3.915, 4.218, 7.96], [-7.834, 5.536, 9.609], [-1.912, 1.424, 9.834], [-5.9, 1.495, 9.902], [-3.818, 5.554, 10.047], [-5.879, 4.418, 11.288], [-0.654, 4.496, 11.78], [-7.115, 2.207, 12.032], [-1.81, 2.151, 12.196], [-4.223, 2.482, 12.3], [-3.023, 4.863, 12.923], [-5.411, 0.538, 13.523], [-0.255, 0.69, 13.931], [-6.064, 3.352, 14.225], [-0.977, 3.444, 14.484], [-3.254, 1.988, 14.902], [-4.181, 4.758, 15.624], [-5.727, 1.33, 16.041], [-1.85, 5.48, 16.088], [-7.341, 4.766, 16.313], [-0.411, 2.078, 16.984], [-2.766, 3.382, 17.438], [-5.478, 3.457, 17.839], [-3.596, 0.648, 18.056], [-6.325, 0.639, 18.457], [-0.819, 4.833, 18.906], [-1.735, 2.0, 19.577], [-7.2, 2.743, 19.905], [-3.278, 4.151, 19.919], [-4.822, 2.008, 20.226], [-5.75, 4.842, 20.908], [-0.252, 0.638, 21.374], [-2.962, 0.668, 21.761], [-1.092, 3.437, 21.957], [-3.799, 3.389, 22.409], [-6.166, 2.073, 22.798]]}, "structure_relaxed_in_r2scan": {"lattice_angstrom": [[0.0, 5.545, 0.0], [-7.841, 0.0, 0.0], [1.528, -0.356, 39.485]], "species": ["Ga", "Ga", "Ga", "Ga", "Hf", "Ga", "Hf", "Hf", "Ga", "Hf", "Si", "Ge", "Ge", "Si", "Si", "Ge", "Ge", "Si", "Ge", "Si", "Si", "Ge", "Si", "Si", "Ge", "Ge", "Si", "Si", "Ge", "Ge", "Si", "Si", "Ge", "Ge", "Si", "Si", "Ge", "Ge", "Si", "Si", "Ge", "Ge", "Si", "Si", "Ge", "Ge", "Si", "Si", "Ge", "Ge", "Ge", "Si", "Si", "Ge", "Si", "Ge", "Ge", "Si", "Hf", "Ge", "Si", "Si", "Ge", "Hf", "Ga", "Hf", "Hf", "Ga", "Hf", "Ga", "Ga", "Ga", "Ga", "Hf", "Ga", "Hf", "Hf", "Ga", "Hf", "Ga", "Ga", "Ga", "Ga", "Hf", "Ga", "Hf", "Hf", "Ga", "Hf"], "cartesian_positions_angstrom": [[-0.83, 5.143, -16.029], [-6.244, 0.269, -15.79], [-2.338, 1.769, -15.688], [-3.85, 5.128, -15.371], [-4.857, 2.334, -14.588], [-7.091, 3.797, -14.299], [-2.0, 3.812, -13.838], [-0.076, 1.038, -13.749], [-2.776, 0.908, -13.185], [-5.114, 5.113, -12.721], [-6.23, 2.47, -12.012], [-3.738, 3.002, -11.889], [-0.015, 4.648, -11.787], [-1.056, 2.414, -11.702], [-3.946, 5.489, -10.089], [-5.878, 1.397, -9.792], [-1.961, 1.356, -9.712], [-7.832, 5.557, -9.584], [-3.92, 4.229, -7.964], [-5.825, 2.778, -7.834], [-2.0, 2.79, -7.81], [-7.826, 4.081, -7.756], [-3.916, -0.02, -5.914], [0.006, 0.009, -5.867], [-5.856, 1.38, -5.882], [-1.977, 1.381, -5.873], [-1.96, 2.772, -3.921], [-5.881, 2.772, -3.921], [-3.921, 4.158, -3.921], [0.0, 4.158, -3.921], [0.0, 0.0, -1.96], [-3.921, 0.0, -1.96], [-1.96, 1.386, -1.96], [-5.881, 1.386, -1.96], [-5.881, 2.772, 0.0], [-1.96, 2.772, 0.0], [0.0, 4.158, 0.0], [-3.921, 4.158, 0.0], [-3.921, 0.0, 1.96], [0.0, 0.0, 1.96], [-5.881, 1.386, 1.96], [-1.96, 1.386, 1.96], [-1.96, 2.772, 3.921], [-5.881, 2.772, 3.921], [-3.921, 4.158, 3.921], [0.0, 4.158, 3.921], [-0.006, 0.026, 5.845], [-3.924, -0.011, 5.914], [-1.98, 1.403, 5.907], [-5.868, 1.385, 5.885], [-0.015, 4.14, 7.748], [-1.994, 2.806, 7.877], [-5.878, 2.785, 7.844], [-3.94, 4.222, 7.952], [-7.819, 5.583, 9.611], [-1.909, 1.45, 9.862], [-5.856, 1.53, 9.924], [-3.79, 5.548, 10.029], [-5.867, 4.369, 11.236], [-0.652, 4.512, 11.773], [-7.174, 2.255, 12.058], [-1.825, 2.116, 12.255], [-4.232, 2.477, 12.329], [-3.0, 4.791, 12.95], [-5.346, 0.513, 13.494], [-0.192, 0.673, 13.931], [-6.064, 3.367, 14.22], [-0.976, 3.433, 14.496], [-3.238, 1.992, 14.945], [-4.204, 4.758, 15.633], [-5.747, 1.317, 16.006], [-1.828, 5.434, 16.046], [-7.305, 4.754, 16.314], [-0.416, 2.037, 16.966], [-2.736, 3.38, 17.428], [-5.459, 3.421, 17.812], [-3.585, 0.653, 18.021], [-6.304, 0.611, 18.45], [-0.787, 4.826, 18.908], [-1.772, 2.011, 19.568], [-7.201, 2.668, 19.873], [-3.287, 4.158, 19.883], [-4.789, 2.005, 20.196], [-5.787, 4.807, 20.864], [-0.254, 0.618, 21.329], [-2.958, 0.653, 21.731], [-1.102, 3.44, 21.919], [-3.817, 3.365, 22.365], [-6.158, 2.045, 22.786]]}}, {"contact_face": "(110)", "contact_strains_percent": [1.8, -5.1], "area_angstrom2": 43.5, "formula": "Ga20Ge26Hf18Si26", "electron_barrier_eV": 0.37, "hole_barrier_eV": 0.66, "interface_energy_J_per_m2": 0.75, "k_mesh": [6, 4, 1], "largest_force_eV_per_angstrom": 0.112, "relaxation_settled": true, "thickest_mixed_layer_angstrom": 1.0, "contact_atoms": 38, "contact_atoms_over_3.6_angstrom_from_the_semiconductors": 24, "structure_from_the_learned_potential": {"lattice_angstrom": [[0.0, 5.545, 0.0], [-7.841, 0.0, 0.0], [-1.286, 0.009, 39.994]], "species": ["Ga", "Ga", "Ga", "Ga", "Hf", "Ga", "Hf", "Hf", "Ga", "Hf", "Si", "Ge", "Si", "Ge", "Hf", "Ge", "Si", "Si", "Ge", "Si", "Ge", "Ge", "Si", "Si", "Si", "Ge", "Ge", "Si", "Si", "Ge", "Ge", "Si", "Si", "Ge", "Ge", "Si", "Si", "Ge", "Ge", "Si", "Si", "Ge", "Ge", "Si", "Si", "Ge", "Ge", "Si", "Si", "Ge", "Ge", "Si", "Ge", "Ge", "Si", "Ge", "Si", "Si", "Ge", "Hf", "Ge", "Si", "Ge", "Si", "Hf", "Ga", "Hf", "Hf", "Ga", "Hf", "Ga", "Ga", "Ga", "Ga", "Hf", "Ga", "Hf", "Hf", "Ga", "Hf", "Ga", "Ga", "Ga", "Ga", "Hf", "Ga", "Hf", "Hf", "Ga", "Hf"], "cartesian_positions_angstrom": [[-5.391, 1.921, -16.407], [-7.744, 1.193, -16.128], [-3.788, 5.333, -16.145], [-2.256, 1.934, -15.754], [-1.326, 4.658, -15.036], [-6.877, 3.279, -14.611], [-4.151, 3.322, -14.298], [-6.094, 0.512, -13.973], [-3.344, 0.565, -13.691], [-1.03, 1.89, -13.065], [-2.305, 4.152, -12.469], [-7.738, 4.608, -12.164], [-6.435, 2.38, -12.083], [-4.883, 4.683, -11.93], [-3.89, 2.139, -11.498], [-1.827, 1.373, -9.973], [-7.794, 5.479, -9.867], [-3.953, 5.489, -9.81], [-5.922, 1.432, -9.692], [-1.929, 2.722, -7.935], [-0.012, 4.16, -7.853], [-3.898, 4.111, -7.829], [-5.906, 2.797, -7.771], [-3.901, 0.003, -5.89], [-0.016, 0.001, -5.886], [-5.88, 1.367, -5.858], [-1.954, 1.407, -5.908], [-1.96, 2.772, -3.921], [-5.881, 2.772, -3.921], [-3.921, 4.158, -3.921], [0.0, 4.158, -3.921], [0.0, 0.0, -1.96], [-3.921, 0.0, -1.96], [-1.96, 1.386, -1.96], [-5.881, 1.386, -1.96], [-5.881, 2.772, 0.0], [-1.96, 2.772, 0.0], [0.0, 4.158, 0.0], [-3.921, 4.158, 0.0], [-3.921, 0.0, 1.96], [0.0, 0.0, 1.96], [-5.881, 1.386, 1.96], [-1.96, 1.386, 1.96], [-1.96, 2.772, 3.921], [-5.881, 2.772, 3.921], [-3.921, 4.158, 3.921], [0.0, 4.158, 3.921], [-0.02, 0.002, 5.89], [-3.907, -0.002, 5.889], [-1.965, 1.403, 5.904], [-5.88, 1.365, 5.857], [-5.859, 2.795, 7.769], [-0.024, 4.107, 7.827], [-3.907, 4.155, 7.858], [-1.993, 2.717, 7.931], [-5.842, 1.416, 9.68], [-3.968, 5.47, 9.879], [0.029, 5.478, 9.812], [-2.092, 1.364, 9.964], [-7.882, 2.153, 11.487], [-6.865, 4.684, 11.928], [-5.341, 2.369, 12.056], [-4.032, 4.604, 12.175], [-1.62, 4.165, 12.449], [-2.91, 1.904, 13.039], [-0.587, 0.582, 13.675], [-5.677, 0.512, 13.97], [-7.634, 3.334, 14.288], [-4.905, 3.276, 14.599], [-2.621, 4.674, 15.007], [-1.692, 1.944, 15.734], [-0.164, 5.34, 16.135], [-4.042, 1.198, 16.133], [-6.398, 1.924, 16.391], [-5.489, 4.62, 17.07], [-3.139, 3.307, 17.52], [-0.42, 3.234, 17.937], [-2.301, 0.494, 18.135], [-7.414, 0.509, 18.545], [-5.08, 1.853, 18.981], [-4.158, 4.694, 19.665], [-2.616, 2.543, 19.991], [-6.535, 3.939, 19.991], [-1.073, 4.692, 20.315], [-0.151, 1.853, 21.0], [-5.655, 0.511, 21.434], [-2.926, 0.493, 21.854], [-4.808, 3.238, 22.05], [-2.088, 3.304, 22.455], [-7.586, 4.626, 22.911]]}, "structure_relaxed_in_r2scan": {"lattice_angstrom": [[0.0, 5.545, 0.0], [-7.841, 0.0, 0.0], [-1.254, 0.003, 39.958]], "species": ["Ga", "Ga", "Ga", "Ga", "Hf", "Ga", "Hf", "Hf", "Ga", "Hf", "Si", "Ge", "Si", "Ge", "Hf", "Ge", "Si", "Si", "Ge", "Si", "Ge", "Ge", "Si", "Si", "Si", "Ge", "Ge", "Si", "Si", "Ge", "Ge", "Si", "Si", "Ge", "Ge", "Si", "Si", "Ge", "Ge", "Si", "Si", "Ge", "Ge", "Si", "Si", "Ge", "Ge", "Si", "Si", "Ge", "Ge", "Si", "Ge", "Ge", "Si", "Ge", "Si", "Si", "Ge", "Hf", "Ge", "Si", "Ge", "Si", "Hf", "Ga", "Hf", "Hf", "Ga", "Hf", "Ga", "Ga", "Ga", "Ga", "Hf", "Ga", "Hf", "Hf", "Ga", "Hf", "Ga", "Ga", "Ga", "Ga", "Hf", "Ga", "Hf", "Hf", "Ga", "Hf"], "cartesian_positions_angstrom": [[-5.384, 1.91, -16.411], [-7.756, 1.22, -16.096], [-3.841, 5.336, -16.091], [-2.305, 1.916, -15.768], [-1.331, 4.637, -15.088], [-6.893, 3.261, -14.629], [-4.182, 3.278, -14.282], [-6.069, 0.486, -13.972], [-3.306, 0.566, -13.646], [-1.022, 1.918, -13.117], [-2.281, 4.137, -12.493], [-7.727, 4.631, -12.184], [-6.433, 2.372, -12.146], [-4.832, 4.708, -11.924], [-3.876, 2.17, -11.474], [-1.829, 1.37, -9.956], [-7.787, 5.48, -9.872], [-3.931, 5.472, -9.809], [-5.909, 1.438, -9.714], [-1.939, 2.718, -7.92], [-0.014, 4.157, -7.86], [-3.907, 4.115, -7.823], [-5.906, 2.789, -7.778], [-3.903, 0.004, -5.886], [-0.014, -0.005, -5.893], [-5.882, 1.366, -5.86], [-1.955, 1.403, -5.898], [-1.96, 2.772, -3.921], [-5.881, 2.772, -3.921], [-3.921, 4.158, -3.921], [0.0, 4.158, -3.921], [0.0, 0.0, -1.96], [-3.921, 0.0, -1.96], [-1.96, 1.386, -1.96], [-5.881, 1.386, -1.96], [-5.881, 2.772, 0.0], [-1.96, 2.772, 0.0], [0.0, 4.158, 0.0], [-3.921, 4.158, 0.0], [-3.921, 0.0, 1.96], [0.0, 0.0, 1.96], [-5.881, 1.386, 1.96], [-1.96, 1.386, 1.96], [-1.96, 2.772, 3.921], [-5.881, 2.772, 3.921], [-3.921, 4.158, 3.921], [0.0, 4.158, 3.921], [-0.021, 0.004, 5.886], [-3.909, -0.005, 5.893], [-1.968, 1.404, 5.899], [-5.883, 1.367, 5.861], [-5.863, 2.791, 7.778], [-0.02, 4.117, 7.825], [-3.913, 4.157, 7.862], [-1.987, 2.72, 7.92], [-5.867, 1.439, 9.714], [-3.986, 5.484, 9.869], [-0.002, 5.475, 9.812], [-2.104, 1.373, 9.958], [-7.904, 2.174, 11.481], [-6.947, 4.708, 11.931], [-5.341, 2.369, 12.136], [-4.054, 4.636, 12.182], [-1.659, 4.142, 12.496], [-2.916, 1.921, 13.126], [-0.635, 0.569, 13.651], [-5.716, 0.496, 13.973], [-7.604, 3.28, 14.289], [-4.892, 3.266, 14.63], [-2.613, 4.641, 15.09], [-1.641, 1.92, 15.772], [-0.106, 5.341, 16.095], [-4.032, 1.222, 16.098], [-6.404, 1.914, 16.417], [-5.467, 4.642, 17.067], [-3.157, 3.289, 17.537], [-0.429, 3.271, 17.921], [-2.291, 0.473, 18.141], [-7.412, 0.518, 18.545], [-5.098, 1.859, 19.007], [-4.123, 4.676, 19.669], [-2.604, 2.529, 19.981], [-6.524, 4.005, 19.983], [-1.084, 4.675, 20.296], [-0.109, 1.859, 20.957], [-5.636, 0.518, 21.421], [-2.913, 0.473, 21.823], [-4.776, 3.271, 22.042], [-2.049, 3.287, 22.425], [-7.578, 4.64, 22.897]]}}, {"contact_face": "(010)", "contact_strains_percent": [4.2, 2.3], "area_angstrom2": 108.7, "formula": "Ga38Ge65Hf33Si65", "electron_barrier_eV": 0.65, "hole_barrier_eV": 0.39, "interface_energy_J_per_m2": 0.82, "k_mesh": [6, 2, 1], "largest_force_eV_per_angstrom": 0.109, "relaxation_settled": true, "thickest_mixed_layer_angstrom": 2.2, "contact_atoms": 71, "contact_atoms_over_3.6_angstrom_from_the_semiconductors": 33, "structure_from_the_learned_potential": {"lattice_angstrom": [[0.0, 5.545, 0.0], [-19.603, 0.0, 0.0], [7.756, -1.922, 37.065]], "species": ["Ga", "Ga", "Ga", "Ga", "Ga", "Ga", "Ga", "Ga", "Hf", "Hf", "Hf", "Hf", "Si", "Ga", "Si", "Ga", "Hf", "Hf", "Hf", "Hf", "Ge", "Si", "Ge", "Si", "Ge", "Ge", "Hf", "Ge", "Ga", "Si", "Si", "Ge", "Ge", "Si", "Ge", "Si", "Si", "Si", "Ge", "Ge", "Ge", "Si", "Si", "Si", "Ge", "Ge", "Ge", "Ge", "Si", "Si", "Si", "Si", "Si", "Si", "Si", "Ge", "Ge", "Ge", "Ge", "Ge", "Si", "Si", "Si", "Si", "Si", "Ge", "Ge", "Ge", "Ge", "Ge", "Si", "Si", "Si", "Si", "Si", "Ge", "Ge", "Ge", "Ge", "Ge", "Si", "Si", "Si", "Si", "Si", "Ge", "Ge", "Ge", "Ge", "Ge", "Si", "Si", "Si", "Si", "Si", "Ge", "Ge", "Ge", "Ge", "Ge", "Si", "Si", "Si", "Si", "Si", "Ge", "Ge", "Ge", "Ge", "Ge", "Si", "Si", "Si", "Si", "Si", "Ge", "Ge", "Ge", "Ge", "Ge", "Ge", "Si", "Ge", "Si", "Si", "Si", "Ge", "Ge", "Ge", "Si", "Si", "Ge", "Ge", "Ge", "Si", "Ge", "Ge", "Si", "Si", "Ge", "Si", "Ge", "Ge", "Ge", "Si", "Si", "Ge", "Si", "Si", "Hf", "Hf", "Hf", "Hf", "Ga", "Si", "Ga", "Ga", "Hf", "Hf", "Hf", "Hf", "Ga", "Ga", "Ga", "Ga", "Ga", "Ga", "Ga", "Ga", "Hf", "Hf", "Hf", "Hf", "Ga", "Ga", "Ga", "Ga", "Hf", "Hf", "Hf", "Hf", "Ga", "Ga", "Ga", "Ga", "Ga", "Ga", "Ga", "Ga", "Hf", "Hf", "Hf", "Hf", "Ga", "Ga", "Ga", "Ga", "Hf", "Hf", "Hf", "Hf"], "cartesian_positions_angstrom": [[-11.534, 0.478, -15.631], [-1.677, 0.708, -15.373], [-6.671, 0.698, -15.258], [-16.372, 3.24, -15.368], [-6.755, 3.445, -15.093], [-11.521, 3.241, -15.339], [-16.343, 0.498, -15.293], [-1.713, 3.491, -15.025], [-13.941, 1.896, -14.573], [-18.822, 4.615, -14.391], [-4.162, 2.379, -14.085], [-9.284, 4.576, -14.154], [-18.448, 1.815, -13.883], [-13.008, 4.883, -13.798], [-3.165, 5.509, -13.509], [-8.3, 1.576, -13.375], [-5.701, 5.173, -12.97], [-11.163, 1.567, -13.114], [-15.554, 4.523, -12.945], [-1.284, 1.91, -12.664], [-15.921, 1.758, -12.814], [-6.085, 2.385, -12.117], [-0.844, 4.59, -12.039], [-13.414, 2.869, -12.019], [-11.357, 4.394, -11.868], [-3.432, 3.73, -11.701], [-17.975, 0.337, -11.797], [-7.764, 4.32, -11.644], [-17.937, 3.175, -11.736], [-9.502, 2.835, -11.552], [-15.651, 5.479, -10.182], [-2.022, 1.433, -9.954], [-5.808, 1.339, -9.886], [-3.861, 5.396, -9.892], [-13.726, 1.461, -9.977], [-11.735, 0.074, -9.832], [-0.148, 5.519, -9.755], [-7.784, 0.038, -9.641], [-9.741, 1.406, -9.634], [-17.652, 1.481, -9.582], [-15.644, 4.239, -8.008], [-2.004, 2.705, -7.897], [-5.827, 2.726, -7.888], [-13.729, 2.776, -7.939], [-11.78, 4.188, -7.87], [-3.912, 4.143, -7.845], [-0.056, 4.109, -7.822], [-7.791, 4.119, -7.771], [-9.806, 2.831, -7.746], [-17.613, 2.873, -7.727], [-11.79, 0.012, -5.889], [-7.821, 0.006, -5.857], [-3.92, -0.015, -5.887], [-0.016, -0.003, -5.89], [-15.656, -0.012, -5.941], [-13.731, 1.428, -5.922], [-9.808, 1.368, -5.855], [-5.861, 1.385, -5.889], [-1.972, 1.382, -5.891], [-17.625, 1.366, -5.857], [-9.802, 2.772, -3.921], [-5.881, 2.772, -3.921], [-1.96, 2.772, -3.921], [-17.643, 2.772, -3.921], [-13.722, 2.772, -3.921], [-11.762, 4.158, -3.921], [-7.841, 4.158, -3.921], [-3.921, 4.158, -3.921], [0.0, 4.158, -3.921], [-15.682, 4.158, -3.921], [-7.841, 0.0, -1.96], [-3.921, 0.0, -1.96], [0.0, 0.0, -1.96], [-15.682, 0.0, -1.96], [-11.762, 0.0, -1.96], [-9.802, 1.386, -1.96], [-5.881, 1.386, -1.96], [-1.96, 1.386, -1.96], [-17.643, 1.386, -1.96], [-13.722, 1.386, -1.96], [-5.881, 2.772, 0.0], [-1.96, 2.772, 0.0], [-17.643, 2.772, 0.0], [-13.722, 2.772, 0.0], [-9.802, 2.772, 0.0], [-7.841, 4.158, 0.0], [-3.921, 4.158, 0.0], [0.0, 4.158, 0.0], [-15.682, 4.158, 0.0], [-11.762, 4.158, 0.0], [-3.921, 0.0, 1.96], [0.0, 0.0, 1.96], [-15.682, 0.0, 1.96], [-11.762, 0.0, 1.96], [-7.841, 0.0, 1.96], [-5.881, 1.386, 1.96], [-1.96, 1.386, 1.96], [-17.643, 1.386, 1.96], [-13.722, 1.386, 1.96], [-9.802, 1.386, 1.96], [-1.96, 2.772, 3.921], [-17.643, 2.772, 3.921], [-13.722, 2.772, 3.921], [-9.802, 2.772, 3.921], [-5.881, 2.772, 3.921], [-3.921, 4.158, 3.921], [0.0, 4.158, 3.921], [-15.682, 4.158, 3.921], [-11.762, 4.158, 3.921], [-7.841, 4.158, 3.921], [-0.005, -0.022, 5.924], [-15.698, -0.027, 5.945], [-11.79, 0.019, 5.865], [-7.826, 0.022, 5.837], [-3.903, -0.015, 5.9], [-1.95, 1.383, 5.887], [-17.65, 1.388, 5.911], [-13.751, 1.399, 5.895], [-9.811, 1.371, 5.843], [-5.854, 1.382, 5.876], [-7.804, 4.141, 7.736], [-9.801, 2.833, 7.727], [-11.766, 4.182, 7.82], [-13.727, 2.781, 7.869], [-5.843, 2.787, 7.818], [-17.655, 2.76, 7.906], [-3.916, 4.164, 7.877], [-15.69, 4.166, 7.969], [-0.038, 4.13, 7.922], [-2.001, 2.723, 7.883], [-7.758, 0.043, 9.605], [-9.691, 1.402, 9.608], [-13.676, 1.394, 9.827], [-5.811, 1.379, 9.737], [-11.671, 0.05, 9.786], [-17.681, 1.348, 9.858], [-2.169, 1.258, 9.803], [-0.107, 5.531, 9.934], [-4.055, 5.3, 10.003], [-15.66, 5.404, 10.208], [-9.144, 2.852, 11.449], [-7.394, 4.467, 11.631], [-11.133, 4.203, 11.667], [-2.647, 2.799, 11.694], [-17.477, 2.79, 11.82], [-13.231, 2.722, 11.831], [-0.424, 4.114, 11.891], [-5.787, 1.562, 12.221], [-15.457, 1.537, 12.401], [-4.861, 4.27, 12.517], [-10.948, 1.315, 12.761], [-15.454, 4.304, 12.81], [-0.554, 1.308, 12.691], [-8.097, 1.244, 13.093], [-2.432, 4.906, 13.283], [-17.643, 0.979, 13.527], [-12.815, 4.631, 13.523], [-9.041, 4.235, 13.92], [-3.69, 1.546, 13.971], [-18.442, 4.019, 14.163], [-13.65, 1.587, 14.304], [-6.303, 2.833, 14.75], [-6.207, 0.06, 14.759], [-11.224, 2.873, 15.028], [-1.231, 2.829, 14.958], [-16.003, 0.069, 15.251], [-16.065, 2.818, 15.193], [-11.228, 0.108, 15.346], [-1.187, 0.075, 15.301], [-13.669, 4.272, 16.184], [-18.47, 1.457, 16.201], [-3.718, 4.261, 15.793], [-8.708, 1.454, 15.839], [-17.612, 4.381, 16.865], [-2.883, 1.716, 16.639], [-7.862, 4.401, 16.533], [-12.7, 1.791, 16.896], [-15.377, 1.384, 17.606], [-0.674, 3.95, 17.531], [-5.566, 1.272, 17.232], [-10.5, 4.02, 17.49], [-15.329, 4.101, 18.487], [-0.664, 1.178, 18.346], [-5.531, 3.999, 18.0], [-10.362, 1.225, 18.151], [-12.945, 5.444, 18.648], [-17.8, 2.7, 18.754], [-3.049, 5.336, 18.429], [-7.948, 2.592, 18.373], [-17.851, 5.544, 19.488], [-3.174, 2.572, 19.242], [-7.989, 5.383, 19.268], [-12.862, 2.668, 19.508], [-0.551, 2.916, 20.232], [-5.282, 0.256, 19.847], [-10.144, 2.95, 20.05], [-15.205, 0.47, 20.27], [-16.086, 3.024, 21.016], [-1.352, 0.02, 20.874], [-6.206, 2.766, 20.586], [-11.045, 0.013, 20.634]]}, "structure_relaxed_in_r2scan": {"lattice_angstrom": [[0.0, 5.545, 0.0], [-19.603, 0.0, 0.0], [7.774, -1.859, 37.017]], "species": ["Ga", "Ga", "Ga", "Ga", "Ga", "Ga", "Ga", "Ga", "Hf", "Hf", "Hf", "Hf", "Si", "Ga", "Si", "Ga", "Hf", "Hf", "Hf", "Hf", "Ge", "Si", "Ge", "Si", "Ge", "Ge", "Hf", "Ge", "Ga", "Si", "Si", "Ge", "Ge", "Si", "Ge", "Si", "Si", "Si", "Ge", "Ge", "Ge", "Si", "Si", "Si", "Ge", "Ge", "Ge", "Ge", "Si", "Si", "Si", "Si", "Si", "Si", "Si", "Ge", "Ge", "Ge", "Ge", "Ge", "Si", "Si", "Si", "Si", "Si", "Ge", "Ge", "Ge", "Ge", "Ge", "Si", "Si", "Si", "Si", "Si", "Ge", "Ge", "Ge", "Ge", "Ge", "Si", "Si", "Si", "Si", "Si", "Ge", "Ge", "Ge", "Ge", "Ge", "Si", "Si", "Si", "Si", "Si", "Ge", "Ge", "Ge", "Ge", "Ge", "Si", "Si", "Si", "Si", "Si", "Ge", "Ge", "Ge", "Ge", "Ge", "Si", "Si", "Si", "Si", "Si", "Ge", "Ge", "Ge", "Ge", "Ge", "Ge", "Si", "Ge", "Si", "Si", "Si", "Ge", "Ge", "Ge", "Si", "Si", "Ge", "Ge", "Ge", "Si", "Ge", "Ge", "Si", "Si", "Ge", "Si", "Ge", "Ge", "Ge", "Si", "Si", "Ge", "Si", "Si", "Hf", "Hf", "Hf", "Hf", "Ga", "Si", "Ga", "Ga", "Hf", "Hf", "Hf", "Hf", "Ga", "Ga", "Ga", "Ga", "Ga", "Ga", "Ga", "Ga", "Hf", "Hf", "Hf", "Hf", "Ga", "Ga", "Ga", "Ga", "Hf", "Hf", "Hf", "Hf", "Ga", "Ga", "Ga", "Ga", "Ga", "Ga", "Ga", "Ga", "Hf", "Hf", "Hf", "Hf", "Ga", "Ga", "Ga", "Ga", "Hf", "Hf", "Hf", "Hf"], "cartesian_positions_angstrom": [[-11.546, 0.452, -15.581], [-1.656, 0.709, -15.368], [-6.725, 0.625, -15.181], [-16.406, 3.202, -15.376], [-6.775, 3.364, -15.058], [-11.552, 3.196, -15.297], [-16.361, 0.427, -15.251], [-1.78, 3.488, -14.957], [-13.979, 1.86, -14.543], [-18.869, 4.584, -14.413], [-4.23, 2.301, -14.052], [-9.323, 4.54, -14.146], [-18.402, 1.778, -13.857], [-13.021, 4.839, -13.783], [-3.054, 5.562, -13.449], [-8.26, 1.394, -13.248], [-5.594, 5.013, -13.025], [-11.16, 1.548, -13.057], [-15.586, 4.424, -12.857], [-1.243, 1.955, -12.622], [-15.985, 1.665, -12.803], [-6.168, 2.308, -12.137], [-0.913, 4.684, -12.094], [-13.438, 2.82, -12.008], [-11.428, 4.362, -11.848], [-3.328, 3.728, -11.7], [-18.05, 0.25, -11.789], [-7.748, 4.425, -11.648], [-18.004, 3.073, -11.686], [-9.427, 2.876, -11.623], [-15.648, 5.443, -10.159], [-1.993, 1.444, -9.926], [-5.806, 1.376, -9.891], [-3.841, 5.424, -9.879], [-13.73, 1.46, -9.963], [-11.745, 0.07, -9.809], [-0.121, 5.516, -9.7], [-7.795, 0.086, -9.632], [-9.765, 1.44, -9.688], [-17.635, 1.455, -9.589], [-15.635, 4.252, -7.979], [-1.999, 2.724, -7.874], [-5.821, 2.752, -7.877], [-13.728, 2.777, -7.92], [-11.78, 4.192, -7.849], [-3.906, 4.171, -7.835], [-0.035, 4.114, -7.791], [-7.798, 4.137, -7.782], [-9.808, 2.843, -7.771], [-17.6, 2.865, -7.729], [-11.78, 0.02, -5.882], [-7.817, 0.009, -5.86], [-3.919, -0.0, -5.875], [-0.011, 0.004, -5.871], [-15.654, -0.005, -5.922], [-13.727, 1.424, -5.911], [-9.799, 1.376, -5.871], [-5.864, 1.396, -5.889], [-1.97, 1.387, -5.885], [-17.621, 1.366, -5.858], [-9.802, 2.772, -3.921], [-5.881, 2.772, -3.921], [-1.96, 2.772, -3.921], [-17.643, 2.772, -3.921], [-13.722, 2.772, -3.921], [-11.762, 4.158, -3.921], [-7.841, 4.158, -3.921], [-3.921, 4.158, -3.921], [0.0, 4.158, -3.921], [-15.682, 4.158, -3.921], [-7.841, 0.0, -1.96], [-3.921, 0.0, -1.96], [0.0, 0.0, -1.96], [-15.682, 0.0, -1.96], [-11.762, 0.0, -1.96], [-9.802, 1.386, -1.96], [-5.881, 1.386, -1.96], [-1.96, 1.386, -1.96], [-17.643, 1.386, -1.96], [-13.722, 1.386, -1.96], [-5.881, 2.772, 0.0], [-1.96, 2.772, 0.0], [-17.643, 2.772, 0.0], [-13.722, 2.772, 0.0], [-9.802, 2.772, 0.0], [-7.841, 4.158, 0.0], [-3.921, 4.158, 0.0], [0.0, 4.158, 0.0], [-15.682, 4.158, 0.0], [-11.762, 4.158, 0.0], [-3.921, 0.0, 1.96], [0.0, 0.0, 1.96], [-15.682, 0.0, 1.96], [-11.762, 0.0, 1.96], [-7.841, 0.0, 1.96], [-5.881, 1.386, 1.96], [-1.96, 1.386, 1.96], [-17.643, 1.386, 1.96], [-13.722, 1.386, 1.96], [-9.802, 1.386, 1.96], [-1.96, 2.772, 3.921], [-17.643, 2.772, 3.921], [-13.722, 2.772, 3.921], [-9.802, 2.772, 3.921], [-5.881, 2.772, 3.921], [-3.921, 4.158, 3.921], [0.0, 4.158, 3.921], [-15.682, 4.158, 3.921], [-11.762, 4.158, 3.921], [-7.841, 4.158, 3.921], [-0.008, -0.014, 5.908], [-15.701, -0.026, 5.94], [-11.788, 0.027, 5.854], [-7.827, 0.024, 5.832], [-3.905, -0.005, 5.89], [-1.956, 1.384, 5.872], [-17.655, 1.392, 5.916], [-13.755, 1.399, 5.897], [-9.807, 1.37, 5.837], [-5.86, 1.384, 5.875], [-7.81, 4.156, 7.732], [-9.796, 2.836, 7.714], [-11.764, 4.171, 7.783], [-13.722, 2.77, 7.88], [-5.85, 2.806, 7.805], [-17.674, 2.755, 7.92], [-3.923, 4.181, 7.865], [-15.697, 4.165, 7.967], [-0.048, 4.142, 7.898], [-2.01, 2.733, 7.855], [-7.772, 0.065, 9.59], [-9.71, 1.402, 9.593], [-13.661, 1.387, 9.858], [-5.819, 1.407, 9.728], [-11.665, 0.005, 9.754], [-17.7, 1.361, 9.904], [-2.206, 1.277, 9.773], [-0.142, 5.526, 9.907], [-4.077, 5.31, 9.999], [-15.678, 5.404, 10.188], [-9.086, 2.79, 11.455], [-7.428, 4.508, 11.64], [-11.126, 4.172, 11.668], [-2.677, 2.764, 11.713], [-17.46, 2.82, 11.848], [-13.227, 2.674, 11.887], [-0.404, 4.113, 11.885], [-5.804, 1.528, 12.236], [-15.493, 1.538, 12.513], [-4.848, 4.248, 12.48], [-10.954, 1.324, 12.771], [-15.388, 4.315, 12.76], [-0.57, 1.329, 12.644], [-8.093, 1.182, 13.054], [-2.413, 4.865, 13.3], [-17.678, 1.046, 13.55], [-12.741, 4.55, 13.575], [-9.071, 4.233, 13.942], [-3.689, 1.519, 13.994], [-18.458, 4.029, 14.19], [-13.639, 1.514, 14.346], [-6.3, 2.842, 14.724], [-6.19, 0.044, 14.714], [-11.216, 2.844, 15.061], [-1.248, 2.826, 14.939], [-16.009, 0.049, 15.202], [-16.064, 2.797, 15.145], [-11.227, 0.116, 15.361], [-1.206, 0.092, 15.283], [-13.701, 4.254, 16.195], [-18.461, 1.444, 16.191], [-3.74, 4.255, 15.789], [-8.67, 1.439, 15.826], [-17.531, 4.387, 16.886], [-2.817, 1.713, 16.652], [-7.778, 4.427, 16.539], [-12.687, 1.771, 16.912], [-15.372, 1.362, 17.592], [-0.635, 3.955, 17.488], [-5.554, 1.263, 17.168], [-10.439, 4.029, 17.458], [-15.349, 4.08, 18.527], [-0.65, 1.189, 18.345], [-5.527, 3.989, 18.026], [-10.356, 1.225, 18.134], [-12.945, 5.428, 18.642], [-17.778, 2.672, 18.73], [-3.026, 5.329, 18.414], [-7.927, 2.589, 18.326], [-17.864, 5.521, 19.507], [-3.148, 2.579, 19.248], [-7.978, 5.384, 19.269], [-12.855, 2.662, 19.501], [-0.472, 2.961, 20.191], [-5.251, 0.272, 19.823], [-10.098, 2.972, 19.992], [-15.188, 0.474, 20.269], [-16.075, 3.061, 21.068], [-1.351, 0.021, 20.86], [-6.213, 2.768, 20.584], [-11.038, 0.023, 20.615]]}}, {"contact_face": "(010)", "contact_strains_percent": [4.2, 2.3], "area_angstrom2": 108.7, "formula": "Ga52Ge63Hf41Si64", "electron_barrier_eV": 0.64, "hole_barrier_eV": 0.39, "interface_energy_J_per_m2": 0.93, "k_mesh": [6, 2, 1], "largest_force_eV_per_angstrom": 0.051, "relaxation_settled": true, "thickest_mixed_layer_angstrom": 1.6, "contact_atoms": 93, "contact_atoms_over_3.6_angstrom_from_the_semiconductors": 57, "structure_from_the_learned_potential": {"lattice_angstrom": [[0.0, 5.545, 0.0], [-19.603, 0.0, 0.0], [3.674, 0.514, 40.107]], "species": ["Ga", "Ga", "Ga", "Ga", "Ga", "Ga", "Ga", "Ga", "Hf", "Hf", "Hf", "Hf", "Ga", "Ga", "Ga", "Ga", "Hf", "Hf", "Hf", "Hf", "Ge", "Si", "Ge", "Si", "Ge", "Ge", "Ge", "Si", "Si", "Si", "Si", "Ge", "Ge", "Si", "Ge", "Ge", "Si", "Si", "Si", "Si", "Ge", "Si", "Ge", "Ge", "Si", "Si", "Ge", "Ge", "Si", "Si", "Si", "Si", "Si", "Ge", "Ge", "Ge", "Ge", "Ge", "Si", "Si", "Si", "Si", "Si", "Ge", "Ge", "Ge", "Ge", "Ge", "Si", "Si", "Si", "Si", "Si", "Ge", "Ge", "Ge", "Ge", "Ge", "Si", "Si", "Si", "Si", "Si", "Ge", "Ge", "Ge", "Ge", "Ge", "Si", "Si", "Si", "Si", "Si", "Ge", "Ge", "Ge", "Ge", "Ge", "Si", "Si", "Si", "Si", "Si", "Ge", "Ge", "Ge", "Ge", "Ge", "Si", "Si", "Si", "Si", "Si", "Ge", "Ge", "Ge", "Ge", "Ge", "Si", "Ge", "Ge", "Si", "Ge", "Ge", "Si", "Si", "Ge", "Si", "Ge", "Si", "Ge", "Si", "Si", "Si", "Ge", "Ge", "Si", "Ge", "Hf", "Si", "Ge", "Ge", "Si", "Si", "Ge", "Si", "Ge", "Si", "Hf", "Hf", "Hf", "Hf", "Ga", "Ga", "Ga", "Ga", "Hf", "Hf", "Hf", "Hf", "Ga", "Ga", "Ga", "Ga", "Ga", "Ga", "Ga", "Ga", "Hf", "Hf", "Hf", "Hf", "Ga", "Ga", "Ga", "Ga", "Hf", "Hf", "Hf", "Hf", "Ga", "Ga", "Ga", "Ga", "Ga", "Ga", "Ga", "Ga", "Hf", "Hf", "Hf", "Hf", "Ga", "Ga", "Ga", "Ga", "Hf", "Hf", "Hf", "Hf", "Ga", "Ga", "Ga", "Ga", "Ga", "Ga", "Ga", "Ga", "Hf", "Hf", "Hf", "Hf", "Ga", "Ga", "Ga", "Ga", "Hf", "Hf", "Hf", "Hf"], "cartesian_positions_angstrom": [[-2.293, 0.957, -15.167], [-12.004, 0.947, -15.067], [-16.959, 3.855, -14.983], [-7.178, 0.819, -14.868], [-7.074, 3.611, -14.786], [-17.02, 1.061, -14.966], [-2.282, 3.74, -14.849], [-12.04, 3.701, -14.78], [-19.473, 5.09, -14.169], [-14.518, 2.682, -13.954], [-4.588, 2.407, -13.876], [-9.619, 4.771, -13.808], [-15.246, 5.661, -13.342], [-0.762, 1.966, -13.279], [-5.526, 5.452, -13.082], [-10.452, 1.762, -13.081], [-17.706, 2.483, -12.6], [-12.707, 5.318, -12.551], [-2.746, 5.369, -12.538], [-7.69, 1.835, -12.333], [-17.575, 5.279, -12.283], [-12.756, 2.533, -11.911], [-7.747, 4.578, -11.774], [-2.686, 2.604, -11.777], [-0.412, 4.012, -11.652], [-5.323, 3.408, -11.405], [-15.496, 3.87, -11.522], [-10.706, 3.757, -11.413], [-17.646, 1.343, -10.035], [-4.138, 5.343, -9.971], [-11.53, 5.495, -9.866], [-9.842, 1.712, -9.895], [-13.561, 1.324, -9.86], [-7.889, 0.266, -9.753], [-2.122, 1.257, -9.801], [-5.851, 1.506, -9.755], [-0.036, 5.518, -9.781], [-15.631, 5.541, -9.752], [-17.638, 2.685, -7.992], [-13.651, 2.756, -7.891], [-7.846, 4.262, -7.844], [-2.022, 2.722, -7.873], [-3.944, 4.162, -7.859], [-11.718, 4.198, -7.83], [-9.771, 2.839, -7.796], [-5.907, 2.826, -7.788], [-0.019, 4.085, -7.864], [-15.657, 4.102, -7.843], [-11.765, 0.02, -5.874], [-7.838, 0.027, -5.853], [-3.918, 0.001, -5.898], [0.008, -0.037, -5.907], [-15.684, -0.022, -5.895], [-13.722, 1.391, -5.898], [-9.792, 1.399, -5.875], [-5.882, 1.398, -5.866], [-1.953, 1.369, -5.884], [-17.641, 1.384, -5.933], [-9.802, 2.772, -3.921], [-5.881, 2.772, -3.921], [-1.96, 2.772, -3.921], [-17.643, 2.772, -3.921], [-13.722, 2.772, -3.921], [-11.762, 4.158, -3.921], [-7.841, 4.158, -3.921], [-3.921, 4.158, -3.921], [0.0, 4.158, -3.921], [-15.682, 4.158, -3.921], [-7.841, 0.0, -1.96], [-3.921, 0.0, -1.96], [0.0, 0.0, -1.96], [-15.682, 0.0, -1.96], [-11.762, 0.0, -1.96], [-9.802, 1.386, -1.96], [-5.881, 1.386, -1.96], [-1.96, 1.386, -1.96], [-17.643, 1.386, -1.96], [-13.722, 1.386, -1.96], [-5.881, 2.772, 0.0], [-1.96, 2.772, 0.0], [-17.643, 2.772, 0.0], [-13.722, 2.772, 0.0], [-9.802, 2.772, 0.0], [-7.841, 4.158, 0.0], [-3.921, 4.158, 0.0], [0.0, 4.158, 0.0], [-15.682, 4.158, 0.0], [-11.762, 4.158, 0.0], [-3.921, 0.0, 1.96], [0.0, 0.0, 1.96], [-15.682, 0.0, 1.96], [-11.762, 0.0, 1.96], [-7.841, 0.0, 1.96], [-5.881, 1.386, 1.96], [-1.96, 1.386, 1.96], [-17.643, 1.386, 1.96], [-13.722, 1.386, 1.96], [-9.802, 1.386, 1.96], [-1.96, 2.772, 3.921], [-17.643, 2.772, 3.921], [-13.722, 2.772, 3.921], [-9.802, 2.772, 3.921], [-5.881, 2.772, 3.921], [-3.921, 4.158, 3.921], [0.0, 4.158, 3.921], [-15.682, 4.158, 3.921], [-11.762, 4.158, 3.921], [-7.841, 4.158, 3.921], [-0.035, 0.002, 5.856], [-15.692, 0.009, 5.89], [-11.712, 0.028, 5.863], [-7.839, -0.048, 5.948], [-3.949, -0.001, 5.878], [-1.994, 1.385, 5.889], [-17.654, 1.378, 5.861], [-13.715, 1.367, 5.837], [-9.748, 1.411, 5.937], [-5.91, 1.383, 5.916], [-13.695, 2.864, 7.692], [-0.073, 4.091, 7.75], [-11.685, 4.128, 7.765], [-17.66, 2.814, 7.777], [-3.958, 4.155, 7.82], [-15.69, 4.194, 7.878], [-2.044, 2.714, 7.893], [-5.892, 2.745, 7.922], [-7.817, 4.191, 8.018], [-9.762, 2.73, 7.995], [-13.689, 1.328, 9.467], [-0.088, 0.051, 9.567], [-17.686, 1.353, 9.648], [-11.829, 5.402, 9.758], [-3.9, 5.374, 9.893], [-15.676, 5.526, 9.98], [-2.014, 1.426, 9.954], [-5.538, 1.612, 10.042], [-7.826, 0.088, 10.068], [-9.957, 1.406, 10.069], [-15.51, 2.754, 11.105], [-4.275, 3.524, 11.398], [-13.03, 4.179, 11.503], [-0.139, 4.451, 11.61], [-13.06, 1.697, 11.879], [-18.42, 2.141, 11.866], [-8.558, 4.227, 11.963], [-8.48, 1.674, 12.202], [-17.39, 4.407, 12.354], [-3.689, 0.876, 12.555], [-6.217, 0.193, 12.503], [-1.495, 2.343, 12.571], [-15.088, 0.096, 12.747], [-10.808, 2.779, 12.799], [-6.484, 2.961, 12.941], [-11.86, 5.394, 13.415], [-1.863, 5.065, 13.374], [-16.588, 2.206, 13.564], [-18.799, 0.379, 14.08], [-13.903, 3.081, 14.142], [-4.056, 3.173, 14.107], [-9.23, 0.177, 14.258], [-18.921, 3.126, 14.86], [-4.311, 0.392, 14.965], [-9.073, 2.988, 14.997], [-13.909, 0.327, 15.172], [-16.394, 4.412, 15.176], [-6.651, 4.489, 15.135], [-11.538, 1.685, 15.331], [-1.771, 1.55, 15.249], [-11.495, 4.424, 16.147], [-6.629, 1.714, 15.98], [-1.71, 4.367, 16.069], [-16.4, 1.637, 16.142], [-9.272, 1.22, 16.861], [-4.425, 4.011, 16.766], [-19.109, 1.3, 16.754], [-14.184, 3.925, 16.832], [-13.227, 1.439, 17.59], [-8.372, 4.201, 17.476], [-3.504, 1.44, 17.465], [-18.192, 4.258, 17.422], [-15.735, 0.074, 18.356], [-10.816, 2.858, 18.39], [-5.977, 0.098, 18.312], [-1.07, 2.851, 18.34], [-10.824, 0.08, 18.672], [-5.959, 2.852, 18.555], [-1.065, 0.088, 18.556], [-15.763, 2.854, 18.626], [-13.277, 4.202, 19.458], [-8.341, 1.436, 19.477], [-3.489, 4.194, 19.418], [-18.208, 1.438, 19.392], [-9.224, 3.993, 20.156], [-4.4, 1.189, 20.137], [-19.085, 4.022, 20.087], [-14.145, 1.224, 20.172], [-11.458, 1.702, 20.911], [-6.551, 4.409, 20.876], [-1.704, 1.665, 20.857], [-16.421, 4.448, 20.834], [-11.544, 4.5, 21.655], [-6.606, 1.643, 21.755], [-1.749, 4.443, 21.674], [-16.466, 1.692, 21.609], [-13.999, 3.066, 21.984], [-9.034, 0.294, 21.986], [-4.176, 3.004, 21.964], [-18.949, 0.314, 21.932], [-9.0, 3.064, 22.795], [-4.122, 0.181, 22.811], [-18.888, 3.078, 22.732], [-14.024, 0.258, 22.777], [-6.776, 5.29, 23.557], [-1.965, 2.657, 23.559], [-16.746, 5.363, 23.388], [-11.651, 2.768, 23.524], [-10.807, 5.7, 24.15], [-5.831, 2.76, 24.302], [-1.033, 5.575, 24.24], [-15.77, 2.872, 24.16]]}, "structure_relaxed_in_r2scan": {"lattice_angstrom": [[0.0, 5.545, 0.0], [-19.603, 0.0, 0.0], [3.734, 0.572, 40.085]], "species": ["Ga", "Ga", "Ga", "Ga", "Ga", "Ga", "Ga", "Ga", "Hf", "Hf", "Hf", "Hf", "Ga", "Ga", "Ga", "Ga", "Hf", "Hf", "Hf", "Hf", "Ge", "Si", "Ge", "Si", "Ge", "Ge", "Ge", "Si", "Si", "Si", "Si", "Ge", "Ge", "Si", "Ge", "Ge", "Si", "Si", "Si", "Si", "Ge", "Si", "Ge", "Ge", "Si", "Si", "Ge", "Ge", "Si", "Si", "Si", "Si", "Si", "Ge", "Ge", "Ge", "Ge", "Ge", "Si", "Si", "Si", "Si", "Si", "Ge", "Ge", "Ge", "Ge", "Ge", "Si", "Si", "Si", "Si", "Si", "Ge", "Ge", "Ge", "Ge", "Ge", "Si", "Si", "Si", "Si", "Si", "Ge", "Ge", "Ge", "Ge", "Ge", "Si", "Si", "Si", "Si", "Si", "Ge", "Ge", "Ge", "Ge", "Ge", "Si", "Si", "Si", "Si", "Si", "Ge", "Ge", "Ge", "Ge", "Ge", "Si", "Si", "Si", "Si", "Si", "Ge", "Ge", "Ge", "Ge", "Ge", "Si", "Ge", "Ge", "Si", "Ge", "Ge", "Si", "Si", "Ge", "Si", "Ge", "Si", "Ge", "Si", "Si", "Si", "Ge", "Ge", "Si", "Ge", "Hf", "Si", "Ge", "Ge", "Si", "Si", "Ge", "Si", "Ge", "Si", "Hf", "Hf", "Hf", "Hf", "Ga", "Ga", "Ga", "Ga", "Hf", "Hf", "Hf", "Hf", "Ga", "Ga", "Ga", "Ga", "Ga", "Ga", "Ga", "Ga", "Hf", "Hf", "Hf", "Hf", "Ga", "Ga", "Ga", "Ga", "Hf", "Hf", "Hf", "Hf", "Ga", "Ga", "Ga", "Ga", "Ga", "Ga", "Ga", "Ga", "Hf", "Hf", "Hf", "Hf", "Ga", "Ga", "Ga", "Ga", "Hf", "Hf", "Hf", "Hf", "Ga", "Ga", "Ga", "Ga", "Ga", "Ga", "Ga", "Ga", "Hf", "Hf", "Hf", "Hf", "Ga", "Ga", "Ga", "Ga", "Hf", "Hf", "Hf", "Hf"], "cartesian_positions_angstrom": [[-2.328, 0.87, -15.185], [-12.028, 0.87, -15.073], [-16.947, 3.756, -14.968], [-7.236, 0.818, -14.87], [-7.116, 3.577, -14.816], [-16.991, 0.979, -14.901], [-2.308, 3.695, -14.85], [-12.054, 3.615, -14.775], [-19.448, 5.031, -14.196], [-14.51, 2.527, -13.96], [-4.607, 2.325, -13.882], [-9.632, 4.738, -13.84], [-15.195, 5.453, -13.336], [-0.831, 1.948, -13.334], [-5.65, 5.429, -13.076], [-10.522, 1.643, -13.057], [-17.804, 2.42, -12.585], [-12.639, 5.221, -12.538], [-2.863, 5.261, -12.565], [-7.784, 1.793, -12.36], [-17.537, 5.212, -12.352], [-12.757, 2.439, -11.932], [-7.78, 4.552, -11.779], [-2.692, 2.526, -11.809], [-0.46, 4.036, -11.691], [-5.436, 3.292, -11.48], [-15.595, 3.734, -11.478], [-10.686, 3.657, -11.447], [-17.629, 1.348, -10.01], [-4.089, 5.36, -9.976], [-11.535, 5.486, -9.869], [-9.883, 1.726, -9.887], [-13.59, 1.349, -9.868], [-7.88, 0.3, -9.771], [-2.098, 1.292, -9.79], [-5.79, 1.523, -9.723], [-0.034, 5.513, -9.783], [-15.634, 5.512, -9.79], [-17.63, 2.684, -7.97], [-13.663, 2.756, -7.868], [-7.841, 4.29, -7.841], [-2.003, 2.748, -7.847], [-3.933, 4.182, -7.865], [-11.731, 4.207, -7.829], [-9.77, 2.861, -7.794], [-5.898, 2.847, -7.764], [-0.0, 4.102, -7.858], [-15.66, 4.121, -7.844], [-11.758, 0.027, -5.87], [-7.837, 0.041, -5.846], [-3.916, 0.012, -5.892], [0.01, -0.031, -5.898], [-15.68, -0.02, -5.887], [-13.722, 1.392, -5.886], [-9.79, 1.411, -5.877], [-5.882, 1.404, -5.856], [-1.952, 1.377, -5.881], [-17.639, 1.383, -5.922], [-9.802, 2.772, -3.921], [-5.881, 2.772, -3.921], [-1.96, 2.772, -3.921], [-17.643, 2.772, -3.921], [-13.722, 2.772, -3.921], [-11.762, 4.158, -3.921], [-7.841, 4.158, -3.921], [-3.921, 4.158, -3.921], [0.0, 4.158, -3.921], [-15.682, 4.158, -3.921], [-7.841, 0.0, -1.96], [-3.921, 0.0, -1.96], [0.0, 0.0, -1.96], [-15.682, 0.0, -1.96], [-11.762, 0.0, -1.96], [-9.802, 1.386, -1.96], [-5.881, 1.386, -1.96], [-1.96, 1.386, -1.96], [-17.643, 1.386, -1.96], [-13.722, 1.386, -1.96], [-5.881, 2.772, 0.0], [-1.96, 2.772, 0.0], [-17.643, 2.772, 0.0], [-13.722, 2.772, 0.0], [-9.802, 2.772, 0.0], [-7.841, 4.158, 0.0], [-3.921, 4.158, 0.0], [0.0, 4.158, 0.0], [-15.682, 4.158, 0.0], [-11.762, 4.158, 0.0], [-3.921, 0.0, 1.96], [0.0, 0.0, 1.96], [-15.682, 0.0, 1.96], [-11.762, 0.0, 1.96], [-7.841, 0.0, 1.96], [-5.881, 1.386, 1.96], [-1.96, 1.386, 1.96], [-17.643, 1.386, 1.96], [-13.722, 1.386, 1.96], [-9.802, 1.386, 1.96], [-1.96, 2.772, 3.921], [-17.643, 2.772, 3.921], [-13.722, 2.772, 3.921], [-9.802, 2.772, 3.921], [-5.881, 2.772, 3.921], [-3.921, 4.158, 3.921], [0.0, 4.158, 3.921], [-15.682, 4.158, 3.921], [-11.762, 4.158, 3.921], [-7.841, 4.158, 3.921], [-0.038, 0.006, 5.856], [-15.707, 0.022, 5.867], [-11.721, 0.025, 5.864], [-7.843, -0.044, 5.938], [-3.949, 0.017, 5.866], [-1.995, 1.396, 5.891], [-17.664, 1.384, 5.856], [-13.73, 1.361, 5.832], [-9.756, 1.401, 5.929], [-5.915, 1.399, 5.935], [-13.731, 2.874, 7.669], [-0.073, 4.101, 7.756], [-11.71, 4.096, 7.744], [-17.666, 2.819, 7.768], [-3.966, 4.202, 7.818], [-15.714, 4.22, 7.857], [-2.051, 2.74, 7.881], [-5.885, 2.779, 7.944], [-7.853, 4.183, 8.0], [-9.787, 2.696, 7.984], [-13.719, 1.345, 9.435], [-0.076, 0.062, 9.573], [-17.672, 1.352, 9.628], [-11.906, 5.392, 9.696], [-3.893, 5.444, 9.88], [-15.667, 5.554, 9.949], [-1.995, 1.476, 9.951], [-5.359, 1.824, 10.113], [-7.95, -0.016, 10.078], [-10.068, 1.377, 10.085], [-15.585, 2.782, 11.082], [-4.079, 3.579, 11.384], [-13.076, 4.22, 11.52], [-0.168, 4.48, 11.623], [-13.09, 1.674, 11.829], [-18.411, 2.141, 11.833], [-8.537, 4.176, 12.002], [-8.459, 1.617, 12.088], [-17.432, 4.378, 12.408], [-3.639, 0.847, 12.673], [-6.11, 0.186, 12.217], [-1.449, 2.307, 12.542], [-15.155, 0.093, 12.729], [-10.791, 2.71, 12.739], [-6.373, 2.901, 12.82], [-11.844, 5.36, 13.436], [-1.839, 5.019, 13.44], [-16.629, 2.204, 13.6], [-18.853, 0.383, 14.09], [-13.932, 3.042, 14.127], [-4.01, 3.187, 14.118], [-9.232, 0.189, 14.202], [-18.906, 3.14, 14.923], [-4.274, 0.413, 15.036], [-9.05, 2.985, 14.97], [-13.897, 0.307, 15.154], [-16.383, 4.41, 15.196], [-6.603, 4.502, 15.029], [-11.542, 1.68, 15.276], [-1.728, 1.575, 15.24], [-11.484, 4.412, 16.146], [-6.65, 1.715, 15.989], [-1.723, 4.386, 16.14], [-16.376, 1.635, 16.189], [-9.308, 1.165, 16.809], [-4.481, 4.035, 16.751], [-19.105, 1.255, 16.769], [-14.179, 3.913, 16.82], [-13.198, 1.424, 17.585], [-8.292, 4.18, 17.443], [-3.446, 1.481, 17.481], [-18.121, 4.224, 17.473], [-15.688, 0.043, 18.355], [-10.757, 2.822, 18.335], [-5.934, 0.101, 18.291], [-1.013, 2.839, 18.329], [-10.777, 0.051, 18.633], [-5.911, 2.836, 18.549], [-1.024, 0.091, 18.58], [-15.7, 2.83, 18.657], [-13.191, 4.182, 19.426], [-8.291, 1.427, 19.422], [-3.435, 4.197, 19.394], [-18.157, 1.444, 19.401], [-9.244, 3.958, 20.13], [-4.415, 1.178, 20.137], [-19.133, 4.0, 20.123], [-14.158, 1.164, 20.174], [-11.462, 1.683, 20.844], [-6.557, 4.426, 20.809], [-1.706, 1.695, 20.83], [-16.441, 4.451, 20.813], [-11.487, 4.479, 21.667], [-6.58, 1.668, 21.733], [-1.736, 4.475, 21.692], [-16.421, 1.706, 21.616], [-13.949, 3.063, 21.934], [-9.016, 0.296, 21.914], [-4.161, 3.035, 21.918], [-18.931, 0.334, 21.925], [-8.993, 3.054, 22.796], [-4.122, 0.206, 22.805], [-18.899, 3.093, 22.761], [-13.974, 0.256, 22.79], [-6.82, 5.302, 23.502], [-1.997, 2.633, 23.513], [-16.719, 5.352, 23.357], [-11.684, 2.688, 23.474], [-10.73, 5.659, 24.148], [-5.823, 2.765, 24.272], [-1.027, 5.585, 24.248], [-15.698, 2.855, 24.153]]}}], "notes_on_the_results": {"notes": ["in 2 of its 4 cells the two crystals have mixed, so the interface isn't abrupt: the barrier there is that of the mixed layer found, and not of the contact's own crystal and face, and the interface energy includes the heat of that reaction, as far as this thin cell and short search let it go", "the search could add or remove atoms at the chemical potentials given, as if from a reservoir, and the interface energy includes what that gained; had the two crystals been their only source, with pure elements left over, the same cells would give 1.28 J/m², or less if those elements reacted in turn"]}, "run_times": ["structure search with the learned potential PET-MAD, 5 runs (89 to 220 atoms): 540 to 1,252 s each on 16 vCPUs (AMD EPYC).", "r²SCAN relaxation in our DFT code, 3 runs (89 to 201 atoms): 50 to 417 s each on 16 vCPUs (AMD EPYC, Intel Xeon).", "r²SCAN single point in our DFT code (89 atoms): 677 s on 16 vCPUs (AMD EPYC).", "r²SCAN single point in our DFT code (90 atoms): 128 s on 16 vCPUs (AMD EPYC).", "r²SCAN single point in our DFT code, 2 runs (201 to 220 atoms): 264 to 518 s each on 60 vCPUs (AMD EPYC).", "r²SCAN relaxation in our DFT code (220 atoms): 891 s on 60 vCPUs (AMD EPYC)."]}